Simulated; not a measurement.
{"formula": "ThMn4Al8", "space_group": "I4/mmm", "property": "magnetic ground state among collinear orders", "method": {"name": "r²SCAN", "program": "dft", "known_error": "On metals of V to Ni other than oxides and halides in our tests, it told rightly whether a magnet has a net moment or is an antiferromagnet in 82 of 96, made strong magnets' net moments 14% too large on average, and gave moments to 13 of 22 that have no magnetic order. Its competing phases and elements may have used one too. Put on one zero, their energies agreed within 0.13 meV per atom in nine of ten, but about one magnetic run in fifty ended in another state."}, "notes": ["The moments are spins alone, and a site's is that within a sphere whose radius is about 0.4 of its atom's shortest bond.", "The values with spin–orbit coupling rest on a further run, with no atom moved and the spins started along c. All the others leave it out.", "r²SCAN can give a metal moments that are too large, or that the real one lacks, and can choose the wrong order."], "caution": "Some of these results are doubtful; see the notes after them.", "structure": {"cell": {"a": 9, "c": 5.128}, "sites": [["Th", "2a", 0, 0, 0], ["Mn", "8f", 0.25, 0.25, 0.25], ["Al", "8i", 0.3463, 0, 0], ["Al", "8j", 0.2747, 0.5, 0]], "relaxed_in": "r²SCAN", "starting_structure": "a calculated one from the Materials Project"}, "values": {"magnetic_order": "antiferromagnetic", "kind_of_order_is_decided_in_this_method": true, "net_moment_μB_per_formula_unit": 0.0, "site_moments_μB": {"Mn": [2.93, -2.93]}, "with_spin_orbit": {"sizes_of_spin_moments_μB": {"Mn": 2.93}}, "without_it_on_the_same_k_points": {"sizes_of_spin_moments_μB": {"Mn": 2.94}}, "list_of_orders": [{"order": "parallel spins", "energy_meV_per_magnetic_atom": 0}, {"order": "the ground state's order (spins opposed in all of the Mn–Mn pairs at 2.59 Å and all at 4.46 Å)", "energy_meV_per_magnetic_atom": 0.2}, {"order": "spins opposed in half of the Mn–Mn pairs at 2.59 Å and half at 4.46 Å", "energy_meV_per_magnetic_atom": 18.5}, {"order": "spins opposed in none of the Mn–Mn pairs at 2.59 Å and 1/4 at 4.46 Å", "energy_meV_per_magnetic_atom": 25}]}, "ground_state": {"method": "r²SCAN", "program": "dft", "energy_above_hull_meV_per_atom": 0}, "notes_on_the_results": {"notes": ["By their coarse meshes of k-points, the list's energies can be several meV off.", "Spins are opposed in all of the Mn–Mn pairs at 2.56 Å. The spins form alternating (111) layers, 2.0 Å apart.", "This is the lowest state found from 12 collinear starts. The list's distances and energies, per Mn, are from rougher runs with fewer k-points, on the structure relaxed from parallel spins. With the two compared states relaxed and with the full k-points, this state lies 8.0 meV per Mn below parallel spins. The list leaves out further states, from +40 up.", "By our own fit to the orders' energies, the couplings compete. So a non-collinear order, which this search leaves out, may be lower."]}}